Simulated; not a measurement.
{"material": "amorphous B₆₄N₂₉H₇ at 3.092 g/cm³", "nominal_atomic_percent": {"B": 64.0, "H": 7.0, "N": 29.0}, "how_its_cells_were_made": "Learned potentials (NEPs) cooled 6 melts of about 107 atoms (starting temperature 4000 K) at 8.8 to 140 K/ps, at the stated density. Of several coolings of each, the amorphous one of lowest energy was annealed by the learned potential PET-MAD. The amorphous ones were 6 from NEP89. VASP, in r²SCAN+rVV10 without spin, then relaxed each glass's atoms at 0 K. Springs hindered gas molecules from forming while it was hot. The density is an input. So fast a quench leaves far more dangling bonds than a real film has, and the composition may really crystallise or unmix.", "cells": 6, "density": {"method": "It's an input.", "g_per_cm3": 3.09}, "pressure": {"method": "The static pressure at that density, in r²SCAN+rVV10 by our DFT code.", "known_error": "It was within 1.5 GPa of VASP's in 19 films. It depends on the quench, and isn't a prediction of a deposited film's stress.", "caution": "Some of these results are doubtful; see the notes after them.", "gpa": 25.5, "notes_on_the_results": {"caution": ["At this density the quenched network is strongly compressed, so the values below aren't those of a film that is free of stress."]}}, "thermal_conductivity": {"method": "Calculated by the harmonic theory of Allen and Feldman, in r²SCAN+rVV10 without spin, by our plane-wave PAW DFT code. That relaxed each cell's atoms again at its volume, to 0.003 eV/Å, and found its force constants by perturbation theory, at 500 eV and the k-point (¼, ¼, ¼). They were interpolated to 4×4×4 wavevectors, with the long-ranged forces of the Born charges. Those forces are left out in cell 5, and the levels there are smeared by 0.05 eV. A mode's diffusivity sums its couplings to the others by the heat flux, and we gave that sum's delta function a Gaussian's standard deviation of 2.5 meV, which is four spacings of the lower half of the modes. The modes have Bose–Einstein statistics, and the structure is frozen at every temperature. Anharmonicity, the long free paths of sound waves, any electrons' heat and a film's interfaces are left out.", "known_error": "It failed its check, and can read far too low. For 17 films of silicon nitride, silicon and carbon at room temperature, it gave a median 0.7 of the measured value, and 0.4 to 1.0 for eight in ten. It told them apart no better than one constant does. Hydrogenated silicon came out at a third of the measured value, and a bulk diamond-like carbon at under a tenth. Three carbon films read 0.8 to 1.5 at room temperature, and 0.4 to 0.9 at 100 K.", "numerical_tests": "In tests on ten networks' cells, more k-points moved the value at 300 K by 1% or less, and the Born charges' forces by up to 3%. Twice the atoms raised silicon's by 11%. VASP's force constants, with our own sum, agreed within about 1% in one cell.", "cautions": ["Some of these results are doubtful; see the notes after them."], "at_300_k_w_per_m_k": 2.24, "its_standard_error_over_the_cells": 0.06, "by_cell_at_300_k_w_per_m_k": {"1": 2.28, "2": 2.17, "3": 2.29, "4": 2.05, "5": 2.47, "6": 2.15}, "thermal_diffusivity_at_300_k_mm2_per_s": 0.863, "by_temperature_w_per_m_k": {"100 K": 0.502, "150 K": 0.983, "200 K": 1.46, "250 K": 1.88, "300 K": 2.24, "400 K": 2.74, "500 K": 3.07, "600 K": 3.28}, "notes_on_the_results": {"cautions": ["In every cell, halving or doubling the Gaussian changes the value at 300 K by 12 to 19%.", "In every cell, halving or doubling the Gaussian changes the value at 100 K by 39 to 53%.", "Cell 5: Its response to a field was very uneven, or off by over 10% by the program's estimate, so it was run again without the field."]}}, "minimum_thermal_conductivity": {"method": "Cahill and Pohl's formula, for comparison, with the speeds of sound from Voigt's averages of VASP's r²SCAN+rVV10 elastic constants. For those a learned potential proposed how the ions follow a strain.", "known_error": "For 17 films, the value at 300 K was a median 0.75 of the measured one, and 0.55 to 1.5 for eight in ten. It told them apart no better than one constant does.", "longitudinal_and_transverse_speeds_km_per_s": [14.8, 8.91], "at_300_k_w_per_m_k": 1.9, "at_high_temperature_w_per_m_k": 5.5}, "thermodynamics": {"method": "Our harmonic sums over the same r²SCAN+rVV10 modes of our DFT code, at constant volume.", "known_error": "They weren't checked against measurements. They leave out anharmonicity, expansion, the glass transition and the configurational entropy.", "heat_capacity_j_per_g_k": {"100 K": 0.082, "150 K": 0.231, "200 K": 0.426, "250 K": 0.636, "300 K": 0.838, "400 K": 1.18, "500 K": 1.43, "600 K": 1.61}, "vibrational_entropy_at_300_k_j_per_k_and_mole_of_atoms": 4.75, "zero_point_energy_mev_per_atom": 158.0}, "vibrations": {"method": "Our sums over the same harmonic r²SCAN+rVV10 modes and Allen–Feldman diffusivities of our DFT code, with the cells pooled. A participation ratio is 1 where all atoms share a mode's energy equally.", "known_error": "They weren't checked against measurements. In four cells of various glasses, VASP's wavenumbers agreed within about 5 cm⁻¹ (root mean square). So small a cell describes the lowest band poorly, and overstates a localised mode's participation ratio.", "columns": ["per cent of the modes", "their mean diffusivity in mm²/s", "per cent of the conductivity at 300 K", "their mean participation ratio at Γ", "per cent of the infrared intensity at Γ, by the Born charges of cells 1, 2, 3, 4 and 6"], "by_wavenumber_per_cm": {"0 to 200": [1.0, 4.194, 13.1, 0.14, 0.4], "200 to 400": [8.7, 1.399, 32.0, 0.43, 4.2], "400 to 600": [18.5, 0.834, 30.3, 0.49, 6.0], "600 to 800": [20.4, 0.621, 17.0, 0.49, 9.4], "800 to 1000": [20.0, 0.339, 5.6, 0.42, 19.1], "1000 to 1200": [19.3, 0.197, 1.8, 0.34, 32.8], "1200 to 1400": [8.3, 0.089, 0.2, 0.14, 15.0], "1400 to 1600": [1.1, 0.014, 0.0, 0.02, 3.1], "1600 to 1800": [0.2, 0.0, 0.0, 0.01, 0.0], "1800 to 2000": [0.1, 0.008, 0.0, 0.01, 0.9], "2000 to 2200": [0.4, 0.005, 0.0, 0.01, 1.0], "2200 to 2400": [0.4, 0.006, 0.0, 0.01, 2.4], "2400 to 2600": [0.1, 0.002, 0.0, 0.01, 0.6], "2600 to 2800": [0.2, 0.009, 0.0, 0.01, 1.0], "2800 to 3000": [0.3, 0.002, 0.0, 0.01, 1.3], "3000 to 3200": [0.2, 0.001, 0.0, 0.01, 0.9], "3200 to 3400": [0.3, 0.0, 0.0, 0.01, 0.5], "3400 to 3600": [0.5, 0.001, 0.0, 0.01, 1.3]}}, "dielectric_response": {"method": "Perturbation theory in r²SCAN+rVV10 by our DFT code, on a shifted 2×2×2 mesh, with the ions' part from the harmonic modes at Γ. One soft mode can dominate that part in a cell, so these are medians over cells 1, 2, 3, 4 and 6.", "known_error": "These weren't checked against measurements, and defect levels in a quenched cell's gap can inflate them. In 16 cells the electronic constant was a median 7% above that of a method in VASP, and the static one 11%. In cell 6, the program warned that the k-points may be too few for this response.", "electronic_dielectric_constant": 9.74, "static_dielectric_constant": 14.8, "mean_born_charges_e": {"B": 0.99, "H": 0.21, "N": -2.25}}, "run_times": ["r²SCAN+rVV10 relaxation, perturbation theory with a field and Allen–Feldman sums in our DFT code, 6 runs (106 to 108 atoms): 286 to 412 s each on 16 vCPUs (AMD EPYC).", "r²SCAN+rVV10 relaxation, perturbation theory and Allen–Feldman sums in our DFT code (106 atoms): 261 s on 16 vCPUs (AMD EPYC)."]}